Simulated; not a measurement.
{"formula": "BaCuF6", "space_group": "P-1", "property": "refractive index and optical absorption", "method": {"name": "r²SCAN by independent particles, moved to HSE06's gap, without excitons, local fields, phonons or spin–orbit coupling", "program": "dft", "known_error": "We have no test on magnets, and in our tests on 54 other crystals with direct gaps over 1.2 eV, it missed the refractive index measured below the gap by 3% on average."}, "notes": ["HSE06 can hold up moments and open a false gap in a compound of more than divalent copper that is really a metal.", "The onsets share the error of HSE06's gap. In our tests on 44 magnetic insulators of 3d metals, HSE06 missed the measured gap, mostly an edge of absorption, by 0.7 eV on average, and was usually too wide.", "The remaining notes are on the crystal's structure and ground state.", "r²SCAN can choose the wrong magnetic order, or give one to a crystal that really has none."], "caution": "Some of these results are doubtful; see the notes after them.", "structure": {"cell": {"a": 4.655, "b": 4.839, "c": 4.952, "alpha": 97.47, "beta": 98.89, "gamma": 98.61}, "sites": [["Ba", "1a", 0, 0, 0], ["Cu", "1h", 0.5, 0.5, 0.5], ["F", "2i", 0.185, 0.5669, 0.282], ["F", "2i", 0.2782, 0.1919, 0.5661], ["F", "2i", 0.4235, 0.731, 0.8158]], "relaxed_in": "r²SCAN", "starting_structure": "a calculated one from the Open Quantum Materials Database"}, "values": {"refractive_index_at_long_wavelengths": 1.9, "electronic_permittivity": 3.63, "refractive_index_at_589_nm": 2.3, "refractive_index_at_589_nm_by_polarisation": {"at 34° from c": 2.02, "at 40° from a": 2.19, "at 39° from b": 2.65}, "birefringence_at_long_wavelengths": 0.141, "birefringence_at_589_nm": 0.631, "abbe_number": null, "onset_of_direct_absorption_at_1_per_μm_eV": 2.08, "onset_above_band_gap_eV": 0.11, "onset_of_direct_absorption_at_10_per_μm_eV": 2.6, "direct_absorption_at_589_nm_per_μm": 2.5, "efficiency_of_an_ideal_solar_cell_0.5_μm_thick_by_direct_absorption_percent": 15.8}, "ground_state": {"method": "r²SCAN", "program": "dft", "energy_above_hull_meV_per_atom": 2, "magnetic_order": "antiferromagnetic"}, "notes_on_the_results": {"notes": ["Every transition is moved up by 1.62 eV, which makes the least direct gap 2.08 eV, as in HSE06. The band gap in HSE06 is 1.97 eV, and without phonons nothing is absorbed between the two.", "The transition across r²SCAN's least direct gap is forbidden or nearly so: its Kane energy 2|p|²/m is under 0.01 eV. No transition at that point up to 3.0 eV higher has a mean Kane energy of 1 eV.", "The polarisations' onsets lie close together: their spread, from where one reaches 1 per μm to where all do, is 0.04 eV.", "Up to 9 eV, the mean ε₂, smoothed by 0.1 eV, has peaks of 0.73 at 2.2 eV, 2.1 at 3.2 eV, 4.5 at 4.1 eV and 5.1 at 6.0 eV.", "Light of 589 nm lies above the direct gap, so the index there is the real part of a complex one, which we haven't tested and which can change fast with the wavelength. The mean index rises by 0.2788 from 656 to 486 nm, for an Abbe number of 4.7, which doesn't count, since the crystal absorbs at or near those wavelengths.", "Sunlight (AM1.5G) offers 15.2 mA/cm² above the band gap of 1.97 eV, of which a film 500 nm thick on a mirror, with no reflection at its front, absorbs 10.3 by direct transitions. With only the radiative loss of a perfect absorber with that gap, a film's efficiency would be 15.8%. That is as uncertain as the absorption near the edge.", "The shift exceeds the gap that it corrects, so the strength of the absorption near the edge is uncertain. Where that absorption is strong, the index is uncertain too, even at long wavelengths. In a magnet one shift for all transitions is crude, and those within an ion's own shell, which colour many such crystals, are missing.", "The remaining notes are on the crystal's structure and ground state.", "Without a U, the gap in r²SCAN of a compound with moments on an open d shell can be several times too narrow."]}, "run_times": {"this_property": ["HSE06 single point with band energies (16 atoms, 40 k-points, bands at 5 k-points, spin-polarised): 49 s on 16 vCPUs (AMD EPYC).", "r²SCAN single point with independent-particle optics (16 atoms, 192 k-points, 129 bands, k·p interpolation between the k-points, spin-polarised): 73 s on 16 vCPUs (AMD EPYC).", "r²SCAN single point with independent-particle optics (16 atoms, 192 k-points, 1 k-point for the optics, 29 empty bands, spin-polarised): 34 s on 16 vCPUs (AMD EPYC).", "Together these used 42 vCPU-minutes."]}}